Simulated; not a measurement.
{"formula": "Zr2Co12Si7", "space_group": "P-6", "property": "altermagnetism and spin splitting", "method": {"name": "r²SCAN", "program": "dft", "known_error": "Its classing of a given order agreed with a second analysis for all 137 antiferromagnets in our tests, so it is as sure as the calculated order and structure."}, "notes": ["The remaining notes are on the crystal's structure and ground state.", "r²SCAN puts the magnetic metals Cr, Fe and Co too low in energy beside many of their compounds, so one that has been made can seem unstable, most of all where that element is among its competing phases.", "r²SCAN can give a metal moments that are too large, or that the real one lacks, and can choose the wrong order."], "caution": "The crystal's structure or ground state is in some doubt; see the notes after the results.", "values": {"is_altermagnet": false, "largest_spin_moment_within_a_sphere_μB": 1.29}, "structure": {"cell": {"a": 8.957, "c": 3.605}, "sites": [["Zr", "1a", 0, 0, 0], ["Zr", "1d", "1/3", "2/3", 0.5], ["Co", "3j", 0.1018, 0.39, 0], ["Co", "3j", 0.3864, 0.2066, 0], ["Co", "3k", 0.0482, 0.7656, 0.5], ["Co", "3k", 0.5516, 0.1193, 0.5], ["Si", "1e", "2/3", "1/3", 0], ["Si", "3j", 0.0712, 0.6218, 0], ["Si", "3k", 0.2614, 0.0409, 0.5]], "relaxed_in": "r²SCAN", "starting_structure": "a calculated one from the Alexandria database"}, "ground_state": {"method": "r²SCAN", "program": "dft", "energy_above_hull_meV_per_atom": 9, "magnetic_order": "antiferromagnetic", "kind_of_order_is_decided_in_this_method": false}, "notes_on_the_results": {"notes": ["In the calculated order, spins are parallel out to 3.60 Å, and opposed in 2/3 of the Co1–Co2 pairs at 3.66 Å and in none of the Co2–Co2 pairs at 3.77 Å. That leaves out the Co atoms with smaller moments. An element's sites are numbered as they come in the structure. The real crystal's pattern can be another.", "It isn't an altermagnet, since a translation takes one spin's atoms to the other's, which makes the two spins' bands the same at every k-point. None of the orders that were searched is one.", "The remaining notes are on the crystal's structure and ground state.", "The magnetic order is undecided, since the lowest states are too close to rank with confidence."]}}